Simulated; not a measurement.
{"formula": "GeO", "space_group": "Pca2_1", "property": "band gap under pressure", "method": {"name": "r²SCAN+rVV10, from cells of slightly less and more volume with the shape and atoms relaxed, at 0 K", "program": "dft", "known_error": "In our tests of r²SCAN on nine mostly stiff crystals without moments, the gap's dE/d ln V was on average 1.0 eV from the measured one and its dE/dP 7 meV per GPa, though a soft crystal's error per GPa can be many times that."}, "notes": ["Its molecules, chains or layers are only weakly bound to one another, so the modulus, and any slope per GPa, is rough.", "The remaining notes are on the crystal's structure and ground state.", "The gap in r²SCAN+rVV10 is typically 20 to 30% too narrow, by our tests."], "caution": "Some of these results are doubtful; see the notes after them.", "structure": {"cell": {"a": 5.054, "b": 5.268, "c": 4.739}, "sites": [["Ge", "4a", 0.0372, 0.22, 0], ["O", "4a", 0.1232, 0.0951, 0.369]], "relaxed_in": "r²SCAN+rVV10", "starting_structure": "a guess, made by putting other elements into another crystal's structure, and relaxing or resizing it with learned potentials"}, "values": {"gap_slope_with_pressure_meV_per_GPa": null, "gap_slope_with_log_volume_eV": null, "least_direct_gap_slope_with_log_volume_eV": null, "hydrostatic_bulk_modulus_GPa": 21.4}, "ground_state": {"method": "r²SCAN+rVV10", "program": "dft", "energy_above_hull_meV_per_atom": 170, "band_gap_eV": 2.18, "magnetic_order": "none"}, "notes_on_the_results": {"notes": ["With 2% less and more volume (steps of 0.02 in ln V), and the shape and atoms relaxed, the pressure changes by +0.47 and −0.39 GPa, which is a bulk modulus of 21.4 GPa. Each 1% of volume changes a by 0.29%, b by 0.57% and c by 0.14%.", "The r²SCAN+rVV10 gap changes by +2 meV when squeezed and by +13 meV when stretched. Those make no single slope. The squeezed side alone gives a dE/d ln V of −0.10 eV and the stretched side 0.64, and neither counts as a result.", "The least direct gap changes by +31 meV when squeezed and by −14 meV when stretched. Those make no single slope. The squeezed side alone gives a dE/d ln V of −1.55 eV and the stretched side −0.72, and neither counts as a result."]}, "run_times": {"this_property": ["r²SCAN+rVV10 relaxation in a fixed cell, 6 runs (8 atoms, 300 k-points): from 8 s (1 step) to 14 s (5 steps) on 16 vCPUs (AMD EPYC), summing to 64 s.", "r²SCAN+rVV10 single point with band energies, 3 runs (8 atoms, bands at 68 k-points): from 12 s to 17 s (both of those: 96 k-points) on 4 vCPUs (AMD EPYC), summing to 42 s.", "Together these used 20 vCPU-minutes."]}}